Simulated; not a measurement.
{"step": "H2* + O* → OH* + H*", "covered_by": "O*, 20 in the cell, or 14.8 a nm²", "face": "Mo₃Si(110)", "about": "Part of a network of reactions for the thermal atomic layer deposition of Mo3Si on itself. The slab was cut from the crystal at rev-vdW-DF2's lattice (a = 4.891 Å), and is 6.7 Å thick, with its lowest 44% of atoms held and Si outermost. In rev-vdW-DF2 it had the lowest surface energy of 15 endings of 5 low-index faces that aren't polar, each in its smallest cell, at chemical potentials midway between those of the film's equilibria with its two neighbouring solids. In rev-vdW-DF2's tests of this slab with Cl, CO and an adatom, a finer k-mesh than the energies' moved an energy of adsorption by up to 0.008 eV (0.5%), a wider cell (where the site was the same) by 0.005 eV (0.3%), and more held layers by 0.05 eV (3.1%), where the percentages are of those energies' mean size.", "method": "Plane-wave PAW DFT in our DFT code. rev-vdW-DF2 made the structures and vibrations, from starts that learned potentials proposed, and r²SCAN+rVV10, optB88-vdW and RPBE are single points on those structures. optB88-vdW is close kin to rev-vdW-DF2, so their agreement shows little. RPBE has no dispersion, so it binds large fragments too weakly, to the slab and to each other. A star marks what is adsorbed. Energies are electronic, with no zero-point energy unless they say so. PET-MAD ran with D3 dispersion. The slab is Mo48Si24, with its lowest 32 atoms held, in a cell of 1.35 nm² by 22.5 Å, with a dipole correction. Its k-mesh is 2×2 shifted for structures and 3×3 shifted for energies, which are extrapolated from a Gaussian smearing of 0.2 eV. Each energy had a search for lower electronic states. rev-vdW-DF2's also tested for a magnet, and the other methods have spin only where it found one. In a bond or a structure the slab's atoms are marked (s) and the layer's (l), and z is from the slab's highest atom under the layer alone. Atoms count as bonded within 1.22 times the sum of their covalent radii plus 0.1 Å, and hollows of different stacking aren't told apart. Wavenumbers are with the slab held still, so by the reduced mass the stretch of a bond to one of its atoms is too low, by up to about half where that atom is much the lighter. The layer is held still too, so the stretch of a heavy atom's bond to one of its light atoms can be several times too low. The layer's copies are spectators, and whatever the equation names is added to them. Every structure has that same count, which stay whole on the slab but are arranged anew, and its energy is taken against the layer alone, as its own search arranged it, which needn't be the lowest way. What is added can squeeze the spectators into the rest of a small cell, which can cost more than on a wide face at this coverage. Only a metal atom that is added, bare or in a complex, may bond to spectators, and not if one of its ligands is their like. Any other bond to one counts as another species, and so as another step. Whether such a layer would form, or last at a process's temperature, isn't tested here. Each reactant and product is at its lowest found, in a cell of its own with the whole layer. But H2* was sought by landing the free molecule, so a lower form may lie behind a barrier. A path may pass through such a form, and the values still count from the given one.", "the_layer_alone_in_rev-vdW-DF2": {"copies_by_their_bonds": {"O to 2 Mo and 1 Si": 14, "O to 1 Mo and 1 Si": 4, "O to 2 Si": 2}, "it_rebuilds_the_face": "It moves atoms of the slab by up to about 1.1 Å."}, "search": "The learned potential PET-MAD began 18 scans and 40 guesses with the bonds half made, tried tops in 112 further arrangements of the spectators, and refined the lowest. DFT tried 2 of its lowest paths, and a lower one may exist. Moves between sites, of the spectators too, are taken to be faster than the step.", "known_errors": ["Against 15 barriers of small molecules on Ru, Rh, Ir and NiAl, derived from measurements (three are those of functionals that match molecular beams, one of them RPBE), the mean absolute error was 0.41 eV (46% of the mean size) in rev-vdW-DF2, 0.50 (55%) in r²SCAN+rVV10, 0.35 (39%) in optB88-vdW and 0.16 (18%) in RPBE. On average rev-vdW-DF2 put the 7 from the gas 0.56 eV (77%) too low, the 5 splittings on the surface 0.29 eV (31%) too low and the 3 recombinations 0.28 eV (22%) too high. In rev-vdW-DF2, 29 differences between them of over 0.2 eV (0.87 on average) were 58% off, and 86% had the right sign. So rev-vdW-DF2 missed our pass mark (0.2 eV and 25%, with differences under 50% off and 85% right in sign). RPBE met it. Trends between faces are barely tested. No measured case had a halogen, a precursor or a large ligand, or was on Mo or a silicide.", "That check is of clean faces. Among spectators only two values were checked, water's binding among O on Ru and CO's barrier to burning among O on Rh (with 0.44 of a layer, against the measured 0.5), and the mean absolute error was 0.18 eV (20% of the mean size) in rev-vdW-DF2, 0.33 (37%) in r²SCAN+rVV10, 0.18 (21%) in optB88-vdW and 0.27 (30%) in RPBE. These are too few for a pass.", "A lower arrangement may exist. A fragment that is no step's reactant has seldom had such a start.", "Of 161 random states and tops on covered faces, a search twice as long from another seed found one lower by over 0.1 eV for 29 (18%), by 1.12 eV at most, and only a higher one for 25. It found one for 1 of the 2 that had none.", "In 14 random cases with no spin in the narrower cells, VASP's r²SCAN+rVV10 gave the saddles' heights over their two ends within 0.008 eV of this program's on average (1.0% of their mean size), and 0.04 eV at worst."], "outcome": "The top is a saddle that was converged on DFT's forces, with a negative curvature along its mode. DFT relaxations from its two sides gave the structures before and after it. Those could stop at 0.05 eV/Å, so either may be a shelf and no true minimum.", "top_above_the_products_eV": {"covered": {"rev-vdW-DF2": 2.66, "r²SCAN+rVV10": 2.72, "optB88-vdW": 2.77, "RPBE": 2.85, "range": "0.19 eV, 7% of their mean size (0.11 eV without RPBE)"}, "clean": {"rev-vdW-DF2": 0.35, "r²SCAN+rVV10": 0.43, "optB88-vdW": 0.32, "RPBE": 0.54}}, "rise_of_the_top_from_the_clean_face_eV": {"r²SCAN+rVV10": -0.51, "optB88-vdW": -0.59, "RPBE": 0.13, "signs": "differ, but only by RPBE's"}, "rates": {"about": "By transition-state theory, at kT/h over the highest in free energy of the top and the two sides, with no tunnelling, diffusion or count of equivalent paths. Where two fragments meet, a constant is per site, and is to be multiplied by both coverages. The adsorbate's atoms vibrate harmonically on a rigid slab, with imaginary modes and those under 50 cm⁻¹ raised to that, which understates the entropy of what is loosely bound. They leave out the layer's own vibrations and the entropy of its arrangements. The reactants apart have no energy here, so no rise to them is counted.", "°C": [200, 300, 400], "backward": {"rev-vdW-DF2_zero_point_change_to_the_top_eV": -0.1, "rev-vdW-DF2_prefactor_over_the_top_at_300_°C_per_s": "1.6e+12", "log10_rate_constant_per_s": {"rev-vdW-DF2": [-15.1, -10.4, -7.0], "r²SCAN+rVV10": [-15.8, -10.9, -7.5], "optB88-vdW": [-16.2, -11.3, -7.8], "RPBE": [-17.1, -12.0, -8.4], "range": [2.0, 1.6, 1.4], "range_without_RPBE": [1.1, 0.9, 0.8]}}}, "in_rev-vdW-DF2": {"apart": {"H*": "H to 1 Si", "OH*": "O to 1 Si"}, "along_the_path": {"before": {"eV_against_the_top_on_the_structures_mesh": -1.03, "parting_H1–H2_Å": 0.75, "forming_H1–O3_Å": 3.1, "bonded": "O to 2 Mo and 1 Si"}, "top": {"eV_against_the_top_on_the_structures_mesh": 0.0, "parting_H1–H2_Å": 0.89, "forming_H1–O3_Å": 1.38, "bonded": "H to 1 Mo (×2); O to 1 Mo and 1 Si"}, "after": {"eV_against_the_top_on_the_structures_mesh": -0.25, "parting_H1–H2_Å": 1.35, "forming_H1–O3_Å": 1.0, "bonded": "H to 1 Mo; O to 1 Mo and 1 Si"}}, "at_the_top": {"bonds_to_the_slab_Å": {"H1–Mo(s)": [2.11], "H2–Mo(s)": [1.86], "O3–Si(s)": [1.64], "O3–Mo(s)": [2.13]}, "own_bonds_Å": {"H1–H2": 0.89}, "bader_charge_e": -1.26, "bader_charges_e": {"H1": 0.32, "H2": -0.22, "O3": -1.35}, "work_function_eV": {"the_layer_alone": 6.33, "with_it": 6.05}, "wavenumbers_cm-1": "586i 329 426 550 720 985 1066 1492 2379", "to_the_nearest_spectators_Å": ["H2–O(l) 2.16", "H2–O(l) 2.36", "O3–O(l) 2.54"], "structure_Å": "H1 0.00 0.00 0.64; H2 -0.11 0.88 0.69; O3 -0.04 -1.38 0.62; Mo(s) 0.09 1.11 -1.15; Mo(s) 1.15 -1.85 -1.08; Si(s) -1.65 -1.67 0.46; O(l) -0.42 2.85 -0.16; O(l) 1.95 1.60 -0.20; O(l) -1.72 -3.26 0.99"}}, "notes": ["Either they attract, or a lower state of one was missed, so no energy or rate is taken from theirs."], "notes_on_the_results": {"doubts": ["H*, with the layer, moves an atom of the slab by about 1.28 Å, so it doesn't simply lie on the face as that was cut.", "OH*, with the layer, moves an atom of the slab by about 1.27 Å, so it doesn't simply lie on the face as that was cut.", "The top, with the layer, moves an atom of the slab by about 1.22 Å, so it doesn't simply lie on the face as that was cut."]}, "run_times": ["a search for a fragment's layers with the learned potential PET-MAD (104 atoms): 3,660 s on 16 vCPUs (AMD EPYC).", "anneals by molecular dynamics, and relaxations with a learned potential, and not DFT (92 atoms): 104 s on one shared H100.", "relaxations with a learned potential, and not DFT (92 atoms): 2 s on one shared H100.", "rev-vdW-DF2 relaxation of a slab in our DFT code, 5 runs (92 atoms): 96 to 257 s each on 16 vCPUs (AMD EPYC, Intel Xeon).", "rev-vdW-DF2 single point on a slab in our DFT code, with a search for lower electronic states, 3 runs (92 to 95 atoms): 190 to 627 s each on 16 vCPUs (AMD EPYC, Intel Xeon).", "a search for a fragment's poses with the learned potential PET-MAD (74 atoms): 199 s on 16 vCPUs (AMD EPYC).", "a search for a step's saddles with the learned potential PET-MAD, 2 runs (75 to 95 atoms): 408 to 2,924 s each on 16 vCPUs (AMD EPYC).", "a search for a fragment's poses among spectators with the learned potential PET-MAD (94 atoms): 566 s on 16 vCPUs (Intel Xeon).", "rev-vdW-DF2 search for a saddle and its ends in our DFT code, with the learned potential PET-MAD choosing the steps (95 atoms): 1,166 s on 16 vCPUs (Intel Xeon).", "r²SCAN+rVV10 single point on a slab in our DFT code, with a search for lower electronic states, 2 runs (92 to 95 atoms): 205 to 360 s each on 16 vCPUs (AMD EPYC, Intel Xeon).", "optB88-vdW single point on a slab in our DFT code, with a search for lower electronic states, 2 runs (92 to 95 atoms): 58 to 81 s each on 16 vCPUs (AMD EPYC).", "RPBE single point on a slab in our DFT code, with a search for lower electronic states, 2 runs (92 to 95 atoms): 38 to 69 s each on 16 vCPUs (AMD EPYC).", "rev-vdW-DF2 force constants of an adsorbate by finite differences in our DFT code (95 atoms): 419 s on 16 vCPUs (Intel Xeon)."]}